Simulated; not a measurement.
{"formula": "AgInS2", "space_group": "I-42d", "property": "relaxed structure and ground state", "method": {"name": "vdW-DF2", "program": "VASP 6.6.1", "in_general": "The crystal is relaxed with density functional theory in VASP, a plane-wave PAW code, using vdW-DF2, a nonlocal van der Waals functional, with spin. DFT starts from a learned potential's guess (PET-MAD or PET-OMat) where that lies near the starting structure, and from the starting structure too where the guess goes far. A few collinear magnetic orders are tried wherever a moment survives, and the relaxation keeps the starting symmetry unless such an order lowers it. All this is at 0 K, for perfectly ordered crystals, without zero-point energy, spin–orbit coupling or a Hubbard U. VASP gives the energies, forces and stresses, and our own optimiser moves the atoms and the cell, with the stress corrected for the finite cutoff."}, "structure": {"cell": {"a": 6.129, "c": 11.724}, "sites": [["Ag", "4a", 0, 0, 0], ["In", "4b", 0, 0, 0.5], ["S", "8d", 0.265, 0.25, 0.125]], "relaxed_in": "vdW-DF2", "starting_structure": "a measured one from the Crystallography Open Database", "before_relaxation": {"space_group": "I-42d", "cell": {"a": 5.876, "c": 11.198}, "sites": [["Ag", "4a", 0, 0, 0], ["In", "4b", 0, 0, 0.5], ["S", "8d", 0.2639, 0.25, 0.125]]}}, "values": {"volume_Å3_per_atom": 27.53, "density_g_per_cm3": 4.33, "formation_energy_eV_per_atom": -0.508, "band_gap_eV": 0.1, "least_direct_gap_eV": 0.1, "magnetic_order": "none"}, "measured": ["Measured at an unlisted temperature: a = 5.876 Å and c = 11.198 Å (Vaipolin et al., Crystal Research and Technology, 1988; COD 1509402). The relaxed volume is 13.9% larger. In the measured cell, the relaxed fractional coordinates put every atom within 0.01 Å of its measured place."], "notes_on_the_results": {"notes": ["Relaxed AgInS₂: space group I-42d, 8 atoms in the primitive cell, 27.53 Å³ per atom, 4.33 g/cm³", "Neighbours: Ag has 4 S at 2.67 Å [AgS₄ tetrahedron]. In has 4 S at 2.56 Å [InS₄ tetrahedron]. S has 2 In at 2.56 Å and 2 Ag at 2.67 Å.", "Formation energy: −0.508 eV per atom, from fcc Ag (space group Fm-3m), tetragonal In (space group I4/mmm) and orthorhombic S₈ (space group Fddd).", "Magnetism: no moments survive from a start with parallel spins.", "Band gap (vdW-DF2): 0.10 eV, direct, at Γ."]}, "run_times": {"this_calculation": ["VASP, vdW-DF2 single point, 3 runs (8 atoms): from 38 s (3×3×3 k-mesh, spin-polarised, light settings) to 1.9 min (5×5×5 k-mesh) on 16 vCPUs, summing to 3.5 min.", "The learned potential PET-OMat, finite-difference Hessian to precondition DFT's relaxation (8 atoms): 11 s on 4 vCPUs (AMD EPYC).", "VASP, vdW-DF2 relaxation (8 atoms, 5×5×5 k-mesh, 3 steps): 2.3 min on 16 vCPUs (Intel Xeon).", "VASP, vdW-DF2 single point with band energies (8 atoms, 5×5×5 k-mesh, bands at 76 k-points): 2.2 min on 16 vCPUs (Intel Xeon).", "Together these used 2.1 vCPU-hours."]}}